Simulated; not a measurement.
{"formula": "KCaUCl6", "space_group": "P-31c", "property": "band gap", "method": {"name": "HSE06, without phonons or spin–orbit coupling", "program": "dft", "known_error": "We have no test on such magnets, and in our tests on four magnetic dioxides of actinides HSE06 missed the measured gap by 0.3 eV on average."}, "notes": ["Spin–orbit coupling, which is left out, splits a partly filled f shell, and may change this gap markedly.", "The remaining notes are on the crystal's structure and ground state.", "The ground state's moments on uranium are the spins alone, without the orbital moments that spin–orbit coupling brings. The real moments on uranium, and their order, may be quite different, or they may vanish.", "r²SCAN+U can choose the wrong magnetic order, or give one to a crystal that really has none."], "caution": "The crystal's structure or ground state is in some doubt; see the notes after the results.", "values": {"band_gap_eV": 3.33, "gap_type": "direct", "valence_top_at": "M", "conduction_bottom_at": "M", "least_direct_gap_eV": 3.33, "band_gap_with_spin_orbit_eV": null, "sizes_of_the_largest_moments_within_atomic_spheres_μB": {"U": 2.72}}, "structure": {"cell": {"a": 7.222, "c": 13.157}, "sites": [["K", "2b", 0, 0, 0], ["Ca", "2c", "1/3", "2/3", 0.25], ["U", "2d", "2/3", "1/3", 0.25], ["Cl", "12i", 0.0039, 0.3667, 0.1343]], "relaxed_in": "r²SCAN+U (U = 1 eV on uranium)", "starting_structure": "a calculated one from the Alexandria database"}, "ground_state": {"method": "r²SCAN+U", "program": "dft", "energy_above_hull_meV_per_atom": 33, "band_gap_eV": 2.54, "band_gap_with_spin_orbit_eV": 2.31, "magnetic_order": "ferromagnetic", "kind_of_order_is_decided_in_this_method": false}, "notes_on_the_results": {"notes": ["Both edges belong to the majority spin.", "The valence bands are as high at K, to within 0.01 eV.", "HSE06 with spin–orbit coupling isn't set up here for magnets. The change that the coupling makes in r²SCAN+U would leave a gap of 3.10 eV, but what it does to this partly filled shell there needn't hold in HSE06.", "The remaining notes are on the crystal's structure and ground state.", "The magnetic order is undecided, since the lowest states are too close to rank with confidence. The spins lie 7.2 Å or more apart and hardly couple, so they would be paramagnetic at all but the lowest temperatures."]}, "run_times": {"this_property": ["HSE06 single point with band energies (18 atoms, 18 k-points, bands at 3 k-points, spin-polarised): 5.7 min on 16 vCPUs (Intel Xeon).", "HSE06 single point with band energies (18 atoms, 18 k-points, bands at 3 k-points, spin-polarised): 3.9 min on 32 vCPUs (Intel Xeon).", "PBEsol+U single point, 7 runs (18 atoms, 2×2×2 k-mesh, spin-polarised): 16 s to 7.2 min each on 4 vCPUs (Intel Xeon), summing to 27 min.", "PBEsol+U search for the lowest filling of the orbitals (18 atoms, 2×2×2 k-mesh, spin-polarised, light settings): 8.4 min on 4 vCPUs (Intel Xeon).", "Together these used 6.0 vCPU-hours."]}}